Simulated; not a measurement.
{"formula": "CoIr2Ga4", "space_group": "R-3m", "property": "magnetic ground state among collinear orders", "method": {"name": "r²SCAN", "program": "dft", "known_error": "On metals of V to Ni other than oxides and halides in our tests, it told rightly whether a magnet has a net moment or is an antiferromagnet in 82 of 96, made strong magnets' net moments 14% too large on average, and gave moments to 13 of 22 that have no magnetic order. Its competing phases and elements may have used any of our builds. Put on one zero, their energies agreed within 0.13 meV per atom in nine of ten, but about one magnetic run in fifty ended in another state."}, "notes": ["The moments are spins alone, and a site's is that within a sphere whose radius is about 0.4 of its atom's shortest bond.", "The values with spin–orbit coupling rest on a further run, with no atom moved and the spins started along c. All the others leave it out.", "Moments that are too large can reverse the polarisation's sign, as they do in iron.", "r²SCAN puts the magnetic metals Cr, Fe and Co too low in energy beside many of their compounds, so one that has been made can seem unstable, most of all where that element is among its competing phases.", "In our tests r²SCAN made most magnetic metals' net moments too large, a few by over half. A weak moment can be several times too large, and even a large one may not be real."], "caution": "Some of these results are doubtful; see the notes after them.", "structure": {"cell": {"a": 4.201, "c": 20.168}, "sites": [["Co", "3a", 0, 0, 0], ["Ir", "6c", 0, 0, 0.2545], ["Ga", "6c", 0, 0, 0.129], ["Ga", "6c", 0, 0, 0.3825]], "relaxed_in": "r²SCAN", "starting_structure": "a calculated one from the Alexandria database"}, "values": {"magnetic_order": "ferromagnetic", "kind_of_order_is_decided_in_this_method": true, "net_moment_μB_per_formula_unit": 1.07, "magnetisation_T": 0.12, "site_moments_μB": {"Co": 1.28}, "spin_polarisation_at_fermi_level_percent": -44, "with_spin_orbit": {"sizes_of_spin_moments_μB": {"Co": 1.27}, "net_spin_moment_μB_per_formula_unit": 1.1}, "without_it_on_the_same_k_points": {"sizes_of_spin_moments_μB": {"Co": 1.31}, "net_spin_moment_μB_per_formula_unit": 1.17}, "list_of_orders": [{"order": "parallel spins", "energy_meV_per_magnetic_atom": 0}, {"order": "spins opposed in 2/3 of the Co–Co pairs at 4.20 Å, 2/3 at 7.15 Å and 1/3 at 7.28 Å", "energy_meV_per_magnetic_atom": 9.2}, {"order": "spins opposed in 2/3 of the Co–Co pairs at 4.20 Å, 1/3 at 7.15 Å and 2/3 at 7.28 Å", "energy_meV_per_magnetic_atom": 11.3}, {"order": "spins opposed in 2/3 of the Co–Co pairs at 4.20 Å, 1/3 at 7.15 Å and 1/3 at 7.28 Å", "energy_meV_per_magnetic_atom": 19.2}]}, "ground_state": {"method": "r²SCAN", "program": "dft", "energy_above_hull_meV_per_atom": 42}, "notes_on_the_results": {"notes": ["By their coarse meshes of k-points, the list's energies can be several meV off.", "The polarisation is averaged over about 0.1 eV, and is negative since it favours the minority spin.", "This is the lowest state found from seven collinear starts. The list's distances and energies, per Co, are from rougher runs with fewer k-points, on the structure relaxed from parallel spins. With the two compared states relaxed and with the full k-points, the best other state of short period (spins opposed in 2/3 of the pairs at 4.20 Å, 1/3 at 7.15 Å and 2/3 at 7.28 Å) lies 16.4 meV per Co higher. An order that turns over less often, as with two layers up and two down, or unevenly, as with one spin in four, lies closer to parallel spins, at +11.3 meV per Co with the full k-points, but isn't counted as the best other state. The list leaves out further states, from +32 up."]}}